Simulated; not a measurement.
{"formula": "La4Se5S", "space_group": "Immm", "property": "effective masses", "method": {"name": "r²SCAN+rVV10 without spin–orbit coupling or phonons, as the bare bands' conductivity masses, averaged over each edge's carriers at 300 K", "program": "The DFT code and BoltzTraP2 26.3.1", "known_error": "In our tests against HSE06 with spin–orbit coupling, r²SCAN's mean masses were 8% off for the electrons of 12 semiconductors and 13% off for the holes of nine, which were mostly too light."}, "notes": ["A carrier's mass is the harmonic mean over directions.", "The distance to the next band is the least at one k-point, among the states within 0.1 eV of the edge.", "Values are capped at 50 mₑ. A heavier mass is only rough, and the interpolation's noise can make it far too light.", "Coordinates of k are in the reciprocal axes of the conventional cell."], "caution": "The crystal's structure or ground state is in some doubt; see the notes after the results.", "structure": {"cell": {"a": 4.348, "b": 8.082, "c": 17.725}, "sites": [["La", "4g", 0, 0.252, 0], ["La", "4i", 0, 0, 0.2894], ["Se", "2b", 0, 0.5, 0.5], ["Se", "8l", 0, 0.2596, 0.1653], ["S", "2c", 0.5, 0.5, 0]], "relaxed_in": "r²SCAN+rVV10", "starting_structure": "a calculated one from the Alexandria database"}, "values": {"electron_mass_mₑ": 0.5, "electron_masses_by_direction_mₑ": {"along b": 0.33, "along a": 0.33, "along c": "over 50"}, "electron_density_of_states_mass_mₑ": 1.3, "effective_density_of_conduction_states_at_300_K_per_cm3": 3.8e+19, "conduction_bottom_at": "zone-boundary point k = (0, 0, 1)", "distance_to_the_next_conduction_band_eV": 1.93, "hole_mass_mₑ": 1.1, "hole_masses_by_direction_mₑ": {"along c": 0.82, "along b": 0.93, "along a": 1.9}, "hole_density_of_states_mass_mₑ": 3.2, "effective_density_of_valence_states_at_300_K_per_cm3": 1.4e+20, "valence_top_at": "near k = (0.22, 0, 0)", "distance_to_the_next_valence_band_eV": 0.02}, "ground_state": {"method": "r²SCAN+rVV10", "program": "dft", "energy_above_hull_meV_per_atom": 116, "magnetic_order": "none"}, "notes_on_the_results": {"notes": ["Electrons, whose edge lies at the zone-boundary point k = (0, 0, 1): 0.33 mₑ along b, 0.33 along a and 3300 along c, with a harmonic mean of 0.50. Their density-of-states mass, with all bands and valleys, is 1.32 mₑ. At the edge's own wavevector, the next band lies 2.05 eV higher. Among the states within 0.1 eV of the edge, that vertical distance falls to about 1.93 eV.", "The remaining notes are on the crystal's structure and ground state.", "At its size, the gap in r²SCAN+rVV10 is typically 20 to 40% too narrow, by our tests, and can be under half the real one."]}, "run_times": {"this_property": ["r²SCAN+rVV10 single point with band energies, 6 runs (10 atoms, 80 k-points): from 11 s (bands at 40 k-points) to 30 s (bands at 320 k-points) on 16 vCPUs (AMD EPYC), summing to 2.0 min.", "r²SCAN+rVV10 single point with band energies (10 atoms, 80 k-points, bands at 1 k-point): 13 s on 4 vCPUs (AMD EPYC).", "BoltzTraP2, band interpolation and Boltzmann transport (10 atoms, 5 bands, 617 irreducible k-points): 28 s on 4 vCPUs (AMD EPYC).", "Together these used 35 vCPU-minutes."]}}